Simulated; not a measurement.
{"formula": "Ba4OCl6", "space_group": "P6_3mc", "property": "large polarons", "method": {"name": "r²SCAN+rVV10, by Fröhlich's model and Feynman's solution of it, from the band masses, the Born charges and the vibrations at Γ, with the response to a field in r²SCAN", "program": "dft", "known_error": "In our tests on six simple semiconductors and halides, the electrons' coupling lay within 20% of the value that follows from measurements in five (listed by Devreese, arXiv:cond-mat/0004497) and was half of it in CuCl (whose measured phonon we took from memory), and holes, edges of d or f bands and compounds of Pb, Bi or Po weren't tested."}, "notes": ["Masses are in electron masses, at the polar phonons' energy from each band edge, and α is the Fröhlich coupling. The model leaves out short-range forces, which can trap a carrier whatever its α.", "The remaining notes are on the crystal's structure and ground state.", "The gap of a halide in r²SCAN+rVV10 is typically 25 to 35% too narrow, by our tests."], "values": {"electron_frohlich_coupling": 3.09, "electron_polaron_binding_meV": 98, "electron_polaron_mass_m_e": 0.97, "hole_frohlich_coupling": null, "hole_polaron_binding_meV": null, "hole_polaron_mass_m_e": null, "mean_longitudinal_polar_phonon_meV": 30}, "structure": {"cell": {"a": 9.968, "c": 7.487}, "sites": [["Ba", "2b", "1/3", "2/3", 0], ["Ba", "6c", 0.1955, 0.8045, 0.4349], ["O", "2b", "1/3", "2/3", 0.3333], ["Cl", "6c", 0.1448, 0.8552, 0.0325], ["Cl", "6c", 0.4716, 0.5284, 0.7199]], "relaxed_in": "r²SCAN+rVV10", "starting_structure": "a measured one from the Crystallography Open Database"}, "ground_state": {"method": "r²SCAN+rVV10", "program": "dft", "energy_above_hull_meV_per_atom": 0, "magnetic_order": "none"}, "notes_on_the_results": {"notes": ["ε∞ is 3.00 and ε₀ is 7.65, and 1/ε∞ − 1/ε₀, as a mean over directions, is 0.202. The longitudinal polar modes that screen most lie between 21 and 46 meV.", "Electrons, at Γ: the conductivity mass is 0.50, and α uses ⟨√m⟩² = 0.50. Summed over the polar modes, α is 3.09, and with a mean phonon of 30 meV the length √(ħ/2mω) is 15.8 Å. The polaron is bound by 97.5 meV, and its mass is 0.97.", "Holes, at H: the conductivity mass is 4.2, and α uses ⟨√m⟩² = 4.2, over 2 bands. Summed over the polar modes, α is 8.99, and with a mean phonon of 30 meV the length √(ħ/2mω) is 5.5 Å. The polaron is bound by 346 meV, and its mass is 280. The bands' mixing, which is left out, would make the polaron heavier. The polaron's binding and mass are unsure, since so strongly coupled a carrier may well trap itself and hop, which a large polaron's model doesn't describe. None of these numbers for the holes counts as a value, since in r²SCAN+rVV10 another valley at M, or a flat stretch of the band, lies within 0.05 eV of their edge, and the model leaves that out."]}, "run_times": {"this_property": ["r²SCAN+rVV10 finite-difference Γ-point phonons with their ground state (22 atoms, 3×3×3 k-mesh): 2.2 min on 16 vCPUs (AMD EPYC).", "r²SCAN DFPT permittivity and Born charges with their ground state (22 atoms, 3×3×3 k-mesh, further k-points of its own for the field's response): 21 s on 16 vCPUs (AMD EPYC).", "r²SCAN+rVV10 single point with band energies, 2 runs (22 atoms, 3×3×3 k-mesh): 23 s (bands at 42 k-points) and 31 s (bands at 57 k-points) on 16 vCPUs (AMD EPYC).", "r²SCAN+rVV10 single point with band energies, 5 runs (22 atoms, 3×3×3 k-mesh): from 18 s (bands at 1 k-point) to 24 s (bands at 5 k-points) on 4 vCPUs (AMD EPYC), summing to 1.8 min.", "Together these used 63 vCPU-minutes."]}}